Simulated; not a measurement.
{"formula": "C20H30Cl2MnN8O4", "space_group": "P-1", "property": "altermagnetism and spin splitting", "method": {"name": "r²SCAN+rVV10", "program": "dft", "known_error": "Its classing of a given order agreed with a second analysis for all 137 antiferromagnets in our tests, so it is as sure as the calculated order and structure."}, "notes": ["These values belong to the calculated collinear order, which may well not be the real one, and another order would have others.", "The remaining notes are on the crystal's structure and ground state.", "Without a U, the gap in r²SCAN+rVV10 of a compound with moments on an open d shell can be several times too narrow.", "r²SCAN+rVV10 can choose the wrong magnetic order, or give one to a crystal that really has none."], "values": {"is_altermagnet": false, "largest_spin_moment_within_a_sphere_μB": 4.18}, "structure": {"cell": {"a": 7.409, "b": 8.881, "c": 9.701, "alpha": 75.44, "beta": 86.16, "gamma": 86.64}, "sites": [["Mn", "1a", 0, 0, 0], ["C", "2i", 0.0151, 0.672, 0.7302], ["C", "2i", 0.0653, 0.4849, 0.1985], ["C", "2i", 0.1212, 0.2186, 0.3595], ["C", "2i", 0.2042, 0.6581, 0.6533], ["C", "2i", 0.237, 0.5153, 0.5956], ["C", "2i", 0.2411, 0.7204, 0.8718], ["C", "2i", 0.2541, 0.8046, 0.5384], ["C", "2i", 0.3331, 0.7676, 0.9778], ["C", "2i", 0.3737, 0.889, 0.1388], ["C", "2i", 0.4911, 0.2681, 0.9818], ["O", "2i", 0.0603, 0.2031, 0.0771], ["O", "2i", 0.492, 0.6117, 0.7678], ["N", "2i", 0.0644, 0.7402, 0.8487], ["N", "2i", 0.2508, 0.8667, 0.0548], ["N", "2i", 0.3253, 0.651, 0.7733], ["N", "2i", 0.47, 0.1909, 0.8799], ["H", "2i", 0.031, 0.4349, 0.867], ["H", "2i", 0.0757, 0.0998, 0.3899], ["H", "2i", 0.1089, 0.5406, 0.278], ["H", "2i", 0.1398, 0.2559, 0.4564], ["H", "2i", 0.1517, 0.5267, 0.5058], ["H", "2i", 0.1847, 0.4654, 0.1323], ["H", "2i", 0.1701, 0.8178, 0.4475], ["H", "2i", 0.2071, 0.4072, 0.6738], ["H", "2i", 0.2515, 0.2216, 0.2999], ["H", "2i", 0.2358, 0.9087, 0.5792], ["H", "2i", 0.3776, 0.5091, 0.5562], ["H", "2i", 0.3548, 0.9634, 0.2115], ["H", "2i", 0.3514, 0.1822, 0.8321], ["H", "2i", 0.396, 0.7913, 0.5033], ["H", "2i", 0.3842, 0.3385, 0.0177], ["Cl", "2i", 0.1296, 0.113, 0.7499]], "relaxed_in": "r²SCAN+rVV10", "starting_structure": "a measured one from the Crystallography Open Database"}, "ground_state": {"method": "r²SCAN+rVV10", "program": "dft", "energy_above_hull_meV_per_atom": 276, "magnetic_order": "antiferromagnetic"}, "notes_on_the_results": {"notes": ["In the calculated order, spins are opposed in all of the Mn–Mn pairs at 7.41 Å and in all at 8.88 Å. The real crystal's pattern can be another.", "It isn't an altermagnet, since a translation takes one spin's atoms to the other's, which makes the two spins' bands the same at every k-point. None of the orders that were searched is one.", "The remaining notes are on the crystal's structure and ground state.", "The spins lie 7.4 Å or more apart and hardly couple, so they would be paramagnetic at all but the lowest temperatures."]}}